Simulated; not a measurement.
{"formula": "Lu2ZnO4", "space_group": "C2/m", "property": "relaxed structure and formation energy", "method": {"name": "r²SCAN", "program": "dft", "known_error": "On oxides and halides in our tests, it missed measured formation enthalpies by 0.07 eV per atom and volumes by 1% on average. Its competing phases and elements may have used one too. Put on one zero, their energies agreed within 0.13 meV per atom in nine of ten, but about one magnetic run in fifty ended in another state."}, "notes": ["The hull is built from a list of measured and predicted phases of these elements, in the same method. Most of those were relaxed by a learned potential and then loosely by DFT, which in a few left the potential's cell as it was.", "A label such as Lu1 counts that element's sites, in the structure's order.", "The formation energy is relative to hcp Lu (ferromagnetic in r²SCAN, unlike the real metal; the moments lower that metal by about 25 meV per Lu atom), hcp Zn and O₂ molecules.", "Our list of phases has no other structure of this formula, so none was compared.", "The gap in r²SCAN is typically 20 to 30% too narrow, by our tests."], "caution": "Some of these results are doubtful; see the notes after them.", "structure": {"cell": {"a": 13.191, "b": 3.449, "c": 9.628, "beta": 121.97}, "sites": [["Lu", "4i", 0.1124, 0, 0.4523], ["Lu", "4i", 0.3426, 0, 0.1866], ["Zn", "4i", 0.3508, 0, 0.7909], ["O", "4i", 0.0823, 0, 0.654], ["O", "4i", 0.2536, 0, 0.3692], ["O", "4i", 0.3001, 0, 0.9357], ["O", "4i", 0.4573, 0, 0.721]], "relaxed_in": "r²SCAN", "before_relaxation": {"source": "a guess, made by putting other elements into a structure that a learned potential had relaxed, and scaling its cell", "space_group": "C2/m", "cell": {"a": 13.287, "b": 3.454, "c": 9.857, "beta": 123.42}, "sites": [["Lu", "4i", 0.1188, 0, 0.4648], ["Lu", "4i", 0.3421, 0, 0.1988], ["Zn", "4i", 0.3871, 0, 0.8389], ["O", "4i", 0.0826, 0, 0.652], ["O", "4i", 0.2675, 0, 0.3893], ["O", "4i", 0.2967, 0, 0.9472], ["O", "4i", 0.4661, 0, 0.7159]]}}, "values": {"formation_energy_eV_per_atom": -3.145, "energy_above_hull_meV_per_atom": 79, "cohesive_energy_eV_per_atom": 6.22, "band_gap_eV": 3.23, "gap_is_direct": true, "least_direct_gap_eV": 3.23, "density_g_per_cm3": 8.57, "volume_Å3_per_atom": 13.27, "magnetic_order": "none", "dimensions_of_bonding": 3, "is_polar": false, "nearest_neighbours_Å": {"Zn–O": 1.84, "Lu–O": 2.17}, "neighbours": {"Lu1 and Lu2": "7 O at 2.17 to 2.58 Å", "Zn": "4 O (1 at 1.84, 1 at 1.85 and 2 at 2.24 Å, the nearest two 158° apart) [ZnO₄, with angles of 93, 101 and 158°]", "O1": "4 Lu (2 at 2.17, 1 at 2.18 and 1 at 2.20 Å)", "O2": "2 Zn at 2.24 Å and 4 Lu (1 at 2.38, 2 at 2.42 and 1 at 2.58 Å)", "O3 and O4": "1 Zn at 1.84 to 1.85 Å and 3 Lu at 2.17 to 2.36 Å"}, "shortest_distances_of_other_pairs_Å": {"Lu–Zn": 3.11, "Lu–Lu": 3.45, "Zn–Zn": 3.45}, "lowest_mixture_of_other_formulas": [{"formula": "Lu2O3", "space_group": "Ia-3", "share_of_atoms": 0.714, "formation_energy_eV_per_atom": -3.86, "structure_is_from": "the Materials Project"}, {"formula": "ZnO", "space_group": "P6_3mc", "share_of_atoms": 0.286, "formation_energy_eV_per_atom": -1.636, "structure_is_from": "the Materials Project"}], "energy_above_that_mixture_meV_per_atom": 79}, "notes_on_the_results": {"notes": ["DFT reaches this structure both by itself and after a learned potential has taken the relaxation's first steps. No distortion of lower symmetry was looked for, except any that an order of spins or orbitals brings, so the crystal may be unstable against one.", "The crystal's relaxation moved far from the starting structure.", "Through its 7 O, Lu1 shares edges with 9 Lu and 3 Zn, and corners with 1 Lu and 2 Zn. Through its 7 O, Lu2 shares edges with 8 Lu and 2 Zn, and corners with 1 Lu and 2 Zn. Through its 4 O, Zn shares edges with 5 Lu, and corners with 4 Lu and 2 Zn (Zn–O–Zn 101°).", "No moments survive from a start with parallel spins.", "The band gap is direct, at Γ."]}, "run_times": {"relaxation_and_ground_state": ["The learned potential PET-MAD, first guess at the structure, which DFT may not use (14 atoms): 14 s on 4 vCPUs (AMD EPYC).", "r²SCAN single point, 3 runs (14 atoms): from 12 s (54 k-points, spin-polarised) to 27 s (216 k-points) on 4 vCPUs (AMD EPYC), summing to 51 s.", "r²SCAN relaxation (14 atoms, 54 k-points, 5 steps): 6 s on 16 vCPUs (AMD EPYC).", "r²SCAN relaxation (14 atoms, 36 k-points, 7 steps): 10 s on 4 vCPUs (AMD EPYC).", "r²SCAN single point with band energies (14 atoms, 54 k-points, bands at 105 k-points): 9 s on 16 vCPUs (AMD EPYC).", "r²SCAN single point with band energies (14 atoms, 54 k-points, bands at 11 k-points): 9 s on 4 vCPUs (AMD EPYC).", "Together these used 9.6 vCPU-minutes."]}}